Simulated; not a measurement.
{"formula": "VFeCoAl", "space_group": "F-43m", "property": "plasma frequency and Fermi velocity", "method": {"name": "r²SCAN", "program": "The DFT code and BoltzTraP2 26.3.1", "known_error": "In our tests on 28 metals, its plasma frequencies missed the measured ones by 13% in the median and were mostly too high, most of all in the magnets Fe and FeSn, at 1.7 and 2.6 times the measured."}, "notes": ["BoltzTraP2 interpolated the bands from 486 irreducible k-points. The sums over the Fermi surface are at 300 K, without spin–orbit coupling, averaged over magnetic domains. The plasma frequency is Drude's, unscreened. All electrons are taken to have one mean free path λ, which isn't calculated. Correlations that make electrons heavier are left out.", "These are the figures of the magnetic order that is given, and can change much with that order.", "The remaining notes are on the crystal's structure and ground state.", "r²SCAN puts the magnetic metals Cr, Fe and Co too low in energy beside many of their compounds, so one that has been made can seem unstable, most of all where that element is among its competing phases.", "r²SCAN can give a metal moments that are too large, or that the real one lacks, and can choose the wrong order."], "caution": "The crystal's structure or ground state is in some doubt; see the notes after the results.", "structure": {"cell": {"a": 5.732}, "sites": [["V", "4a", 0, 0, 0], ["Fe", "4c", 0.25, 0.25, 0.25], ["Co", "4d", 0.75, 0.75, 0.75], ["Al", "4b", 0.5, 0.5, 0.5]], "relaxed_in": "r²SCAN", "starting_structure": "a calculated one from the Materials Project"}, "values": {"plasma_frequency_eV": 3.47, "rms_fermi_velocity_1e5_m_per_s": 3.98, "resistivity_times_mean_free_path_1e-16_ohm_m2": 17.0}, "ground_state": {"method": "r²SCAN", "program": "dft", "energy_above_hull_meV_per_atom": 11, "magnetic_order": "antiferromagnetic"}, "notes_on_the_results": {"notes": ["On their own k-mesh, these sums have 0.34 states per eV and atom at the Fermi level.", "The remaining notes are on the crystal's structure and ground state.", "In its magnetic order, a distortion strains the crystal by up to 2.2%, which is averaged out in the structure that is given."]}, "run_times": {"this_property": ["r²SCAN single point with band energies, 5 runs (8 atoms, 864 k-points, spin-polarised): from 27 s (bands at 90 k-points) to 36 s (bands at 320 k-points) on 16 vCPUs (AMD EPYC), summing to 2.5 min.", "BoltzTraP2, band interpolation and Boltzmann transport, 3 runs (8 atoms, 10 bands): from 6 s (90 irreducible k-points) to 8 s (486 irreducible k-points) on 4 vCPUs (AMD EPYC), summing to 21 s.", "Together these used 41 vCPU-minutes."]}}